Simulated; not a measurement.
{"formula": "Re2C", "space_group": "P6_3/mmc", "property": "the elastic constants, and the bulk, shear and Young's moduli", "method": {"name": "small strains, starting from the crystal as relaxed in revPBE+D3", "program": "our DFT code", "run_in": "revPBE+D3", "as_run": ["Our DFT code strained the relaxed crystal, in revPBE+D3."], "in_general": "The cell is strained slightly along each independent direction, its atoms are relaxed, and the elastic constants are read from the stresses, in the ground state's own method and magnetic order. The moduli are Hill's means for a dense polycrystal at 0 K. They say how a perfect crystal gives at first, and nothing of when it yields or breaks. Our DFT code, VASP or ABINIT gives the forces and stresses, and our own scripts fit the constants to them. Outside our DFT code they also relax the atoms, and they correct VASP's stress for its cutoff."}, "notes": ["Our DFT code strained the relaxed crystal, in revPBE+D3."], "values": {"bulk_modulus_in_GPa": 428, "shear_modulus_in_GPa": 288, "Young's_modulus_in_GPa": 706}, "structure": {"cell": {"a": 2.83, "c": 9.829}, "sites": [["Re", "4f", "1/3", "2/3", 0.6083], ["C", "2c", "1/3", "2/3", 0.25]], "relaxed_in": "revPBE+D3", "starting_structure": "a calculated one from the Materials Project"}, "notes_on_the_results": {"notes": ["Elastic constants in GPa (atoms relaxed under strains of about 2%, x along a and y in the plane of a and b): C₁₁ = 777, C₁₂ = 237, C₁₃ = 210, C₃₃ = 999, C₄₄ = 275.", "A polycrystal, by Hill's mean: bulk modulus 428 GPa, shear modulus 288 GPa, Young's modulus 706 GPa, Poisson's ratio 0.22."]}, "run_times": {"this_calculation": ["Our DFT code, revPBE+D3 relaxation in a fixed cell for the elastic constants, 4 runs (6 atoms, 4,032 k-points): from 4 s (3 steps) to 50 s (5 steps) on 16 vCPUs, summing to 91 s."]}}